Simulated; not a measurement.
{"formula": "SO2", "space_group": "Aea2", "property": "a calculation that gave no result", "of": {"calculation": "the phonons' Boltzmann equation", "settings": {"functional": "r2SCAN", "temperature": 300, "grain": 100}}, "method": {"name": "the phonons' Boltzmann equation, for the crystal as relaxed in r²SCAN+rVV10", "program": "dft"}, "notes": ["The remaining notes are on the crystal's structure and ground state.", "In a crystal of molecules, the gap in r²SCAN+rVV10 was typically 35 to 45% narrower than by G₀W₀ in our tests."], "structure": {"cell": {"a": 5.861, "b": 5.793, "c": 5.995}, "sites": [["S", "4a", 0, 0, 0], ["O", "8b", 0.1438, 0.1538, 0.127]], "relaxed_in": "r²SCAN+rVV10", "starting_structure": "a measured one from the Crystallography Open Database"}, "ground_state": {"method": "r²SCAN+rVV10", "program": "dft", "energy_above_hull_meV_per_atom": 0, "magnetic_order": "none"}, "notes_on_the_results": {"notes": ["The conductivity isn't settled, since the fitted force constants miss the harmonic forces by 7.9%, where the limit is 5%. That is a failure of the fit, which can come of displacing a loosely held atom too far, and isn't a finding about the crystal.", "The remaining notes are on the crystal's structure and ground state.", "Its volume ends 8% smaller than in the measured structure from which it began. The calculation leaves out thermal and zero-point expansion."]}, "run_times": {"this_calculation": ["Drawing of randomly displaced supercells: 2 s on 4 vCPUs (AMD EPYC).", "r²SCAN+rVV10 single point, 244 runs: from 6 s (18 atoms, 2×2×2 k-mesh) to 25 s (30 atoms, 12 k-points) on 4 vCPUs (Intel Xeon), summing to 46 min.", "r²SCAN+rVV10 single point, 4 runs (30 atoms): from 5 s (15 k-points) to 10 s (18 k-points) on 16 vCPUs, summing to 27 s.", "r²SCAN DFPT permittivity and Born charges with their ground state (6 atoms, 96 k-points, further k-points of its own for the field's response): 12 s on 4 vCPUs (Intel Xeon).", "phono3py, harmonic phonons, after a fit of force constants to given forces (6 atoms, 2,178 q-points): 49 s on 16 vCPUs (AMD EPYC).", "Together these used 3.4 vCPU-hours."]}}